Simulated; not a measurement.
{"formula": "Na6TiI8", "space_group": "R-3m", "property": "band gap", "method": {"name": "HSE06, without phonons or spin–orbit coupling, but for the values that name the coupling", "program": "dft", "known_error": "In our tests on 44 magnetic insulators of 3d metals, HSE06 missed the measured gap, mostly an edge of absorption, by 0.7 eV on average, and was usually too wide."}, "notes": ["The least direct gap is taken within one spin.", "Excitations within a partly filled d shell can absorb light far below this gap.", "That is with the moments along c, and is only an estimate, since a magnet's band edges may be other states in the two methods.", "Coordinates of k are in the reciprocal axes of the conventional cell.", "The remaining notes are on the crystal's structure and ground state.", "r²SCAN+U+rVV10 can choose the wrong magnetic order, or give one to a crystal that really has none.", "With a U, an order of the d orbitals can distort a crystal far more than it really does."], "caution": "The crystal's structure or ground state is in some doubt; see the notes after the results.", "values": {"band_gap_eV": 2.79, "gap_type": "indirect", "valence_top_at": "zone-boundary point k = (0, 0.5, 1)", "conduction_bottom_at": "Γ", "least_direct_gap_eV": 2.88, "least_direct_gap_at": "Γ", "band_gap_with_spin_orbit_eV": 2.77, "sizes_of_the_largest_moments_within_atomic_spheres_μB": {"Ti": 1.73}}, "structure": {"cell": {"a": 8.987, "c": 21.893}, "sites": [["Na", "9d", 0.5, 0, 0.5], ["Na", "9e", 0.5, 0, 0], ["Ti", "3a", 0, 0, 0], ["I", "6c", 0, 0, 0.2499], ["I", "18h", 0.1572, 0.8428, 0.0783]], "relaxed_in": "r²SCAN+U+rVV10 (U = 1.4 eV on Ti)", "starting_structure": "a calculated one, made by putting other elements into a structure from the Materials Project or the Crystallography Open Database and relaxing it with the learned potential PET-OMat"}, "ground_state": {"method": "r²SCAN+U+rVV10", "program": "dft", "energy_above_hull_meV_per_atom": 10, "band_gap_eV": 2.28, "band_gap_with_spin_orbit_eV": 2.26, "magnetic_order": "ferromagnetic", "kind_of_order_is_decided_in_this_method": false}, "notes_on_the_results": {"notes": ["Both edges belong to the majority spin.", "The gap with spin–orbit coupling is HSE06's, less the 0.02 eV that the coupling takes from the gap in r²SCAN+U+rVV10 on this structure.", "The remaining notes are on the crystal's structure and ground state.", "The crystal's structure is within 0.1 Å of space group Fm-3m.", "The crystal's relaxation began in space group Fm-3m with 15 atoms in the primitive cell, and didn't keep that symmetry.", "The magnetic order is undecided, since the lowest states are too close to rank with confidence. The spins lie 9.0 Å or more apart and hardly couple, so they would be paramagnetic at all but the lowest temperatures.", "The gap depends on the order: in r²SCAN+U+rVV10 and on the same k-points, another state, with opposed spins and no net moment, has a gap that is 0.07 eV wider."]}, "run_times": {"this_property": ["HSE06 single point with band energies (15 atoms, 16 k-points, bands at 2 k-points, spin-polarised): 85 s on 16 vCPUs (Intel Xeon)."]}}